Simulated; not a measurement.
{"material": "amorphous Si₅₆Al₂₃Mg₂₁ oxide", "nominal_atomic_percent": {"Al": 8.6, "Mg": 7.85, "O": 62.62, "Si": 20.93}, "how_its_cells_were_made": "The learned potential PET-MAD-S 1.6 cooled 6 melts of about 100 atoms (starting temperature 3800 to 4400 K) at 83 to 97 K/ps, with its pressure corrected to DFT's, to 45% of their starting temperature, and then to 300 K in a few ps. VASP, in r²SCAN+rVV10 without spin, then relaxed each glass's atoms and volume at 0 K. Springs kept the hot anions from pairing. So fast a quench leaves more disorder than a real glass has, and the composition may really crystallise or unmix.", "cell": "Number 5 of 6. One cell's values scatter about the glass's.", "atoms_in_the_cell": {"Al": 8, "Mg": 8, "O": 62, "Si": 21}, "structure": {"method": "A learned potential's quench, last relaxed in r²SCAN+rVV10 by our DFT code.", "cubic_cell_side_angstrom": 10.828, "positions_angstrom": {"Al": [[3.99, 1.23, 9.54], [6.5, 0.94, 7.23], [9.27, 3.94, 6.54], [0.17, 10.54, 9.9], [8.76, 8.23, 5.85], [4.46, 8.95, 3.12], [4.33, 4.96, 4.44], [0.78, 8.09, 10.79]], "Mg": [[7.8, 2.45, 4.89], [9.67, 3.17, 9.72], [5.26, 1.68, 3.62], [9.76, 0.02, 7.15], [3.3, 2.55, 6.26], [6.3, 10.0, 5.02], [7.56, 5.37, 0.06], [0.54, 9.19, 4.6]], "O": [[6.09, 2.63, 7.53], [2.12, 8.78, 5.47], [3.21, 0.18, 10.67], [5.39, 7.56, 2.78], [5.67, 5.87, 4.99], [6.42, 1.15, 5.38], [0.78, 2.16, 3.87], [3.49, 4.51, 6.07], [7.91, 9.89, 9.98], [8.02, 10.68, 2.33], [10.5, 8.86, 9.55], [0.84, 4.95, 1.88], [8.22, 9.45, 4.7], [5.54, 10.44, 3.12], [6.34, 5.26, 7.53], [2.94, 1.81, 8.21], [5.94, 1.44, 1.51], [9.41, 4.61, 0.24], [9.75, 0.9, 10.17], [3.96, 7.04, 6.6], [3.84, 9.41, 7.44], [0.7, 0.26, 8.31], [3.4, 1.84, 4.36], [4.58, 8.99, 4.91], [8.06, 8.07, 2.56], [2.13, 0.63, 2.28], [9.08, 9.05, 7.41], [6.75, 7.14, 0.56], [10.71, 0.08, 5.45], [1.61, 6.34, 6.91], [5.29, 0.36, 8.66], [6.65, 4.02, 9.79], [10.47, 5.0, 6.08], [6.18, 9.56, 0.75], [10.53, 6.99, 0.72], [3.2, 9.19, 1.96], [9.61, 2.35, 5.77], [6.39, 9.91, 6.97], [3.23, 5.37, 8.68], [3.17, 5.23, 0.6], [10.41, 7.64, 5.56], [8.53, 3.73, 8.13], [8.16, 0.84, 8.05], [1.1, 9.82, 0.44], [2.66, 3.13, 2.16], [5.38, 3.7, 3.63], [10.33, 9.41, 3.02], [10.11, 6.75, 8.03], [4.69, 2.53, 10.35], [8.1, 7.54, 9.53], [0.94, 5.13, 10.11], [7.77, 4.31, 5.65], [3.11, 5.42, 3.31], [7.24, 5.64, 2.67], [0.4, 2.84, 8.7], [7.73, 6.94, 6.11], [5.69, 8.55, 9.25], [7.42, 1.78, 10.4], [2.22, 7.39, 10.16], [7.82, 2.97, 3.12], [6.37, 3.93, 1.19], [1.33, 2.05, 6.38]], "Si": [[1.31, 1.77, 8.03], [2.46, 4.74, 2.0], [10.79, 5.41, 0.58], [6.84, 5.64, 6.02], [3.1, 5.78, 7.1], [9.36, 8.03, 8.66], [6.79, 7.14, 2.22], [3.53, 8.54, 6.08], [0.18, 1.64, 5.26], [6.14, 2.69, 0.15], [2.45, 5.79, 10.06], [8.76, 9.43, 3.09], [0.05, 6.44, 6.6], [6.48, 10.75, 1.78], [6.91, 8.55, 10.36], [6.75, 4.07, 2.76], [8.22, 0.6, 9.68], [5.28, 9.61, 8.13], [6.85, 3.88, 8.21], [2.25, 1.96, 3.18], [2.52, 10.38, 1.14]]}}, "density": {"method": "The volume that VASP's r²SCAN+rVV10 gave after the learned potential's quench.", "known_error": "It was 4% from the measured density (root mean square) in 45 oxide glasses and dense films.", "g_per_cm3": 2.61}, "thermal_conductivity": {"method": "Calculated by the harmonic theory of Allen and Feldman, in r²SCAN+rVV10 without spin, by our plane-wave PAW DFT code. That relaxed the cell's atoms again at its volume, to 0.003 eV/Å, and found its force constants by perturbation theory, at 500 eV and Γ. They were interpolated to 4×4×4 wavevectors, with the long-ranged forces of the Born charges. A mode's diffusivity sums its couplings to the others by the heat flux, and we gave that sum's delta function a Gaussian's standard deviation of 1.5 meV, which is four spacings of the lower half of the modes. The modes have Bose–Einstein statistics, and the structure is frozen at every temperature. Anharmonicity, the long free paths of sound waves, any electrons' heat and a film's interfaces are left out.", "known_error": "It usually reads low, and it failed its check on films. For about 55 bulk oxide glasses at room temperature, it gave a median 0.8 of the measured value, and 0.65 to 1.1 for eight in ten. About a quarter of those were measured as diffusivities, which we multiplied by our own heat capacities. For 19 oxide and nitride films the median was 0.8 too, but that range was 0.5 to 1.6, and it predicted the changes between one laboratory's films no better than assuming none. In–Zn and In–Ga–Zn oxides read 0.45 to 0.75, and no oxide of Hf or Zr could be checked. Other temperatures are nearly unchecked, and the cold values can be much lower still, as Si₃N₄'s was at 100 K.", "at_300_k_w_per_m_k": 0.989, "along_x_y_and_z_at_300_k_w_per_m_k": [0.916, 0.982, 1.07], "by_temperature_w_per_m_k": {"100 K": 0.456, "150 K": 0.659, "200 K": 0.805, "250 K": 0.911, "300 K": 0.989, "400 K": 1.09, "500 K": 1.16, "600 K": 1.2}}, "dielectric_response": {"method": "Perturbation theory in r²SCAN+rVV10 by our DFT code, on a shifted 2×2×2 mesh, with the ions' part from the harmonic modes at Γ. One soft mode can dominate that part in a cell.", "known_error": "These weren't themselves checked against measurements. In 356 oxide cells both constants were a median 2% above those of a method in VASP, whose static constant erred by about 25% against measured oxides. That one was 1.6 to 1.8 times too high for five of nine films with much La or Zr, and only 0.4 to 0.6 of the four highest measured constants, those of Nb₂O₅, SrTa₂O₆, LaLuO₃ and a bismuth borate.", "electronic_dielectric_constant": 2.43, "static_dielectric_constant": 6.3, "mean_born_charges_e": {"Al": 2.65, "Mg": 2.02, "O": -1.67, "Si": 3.15}}, "run_times": ["r²SCAN+rVV10 relaxation, perturbation theory with a field and Allen–Feldman sums in our DFT code (99 atoms): 421 s on 16 vCPUs (AMD EPYC)."]}